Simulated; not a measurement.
{"formula": "AcZrAsO2", "space_group": "Cmcm", "property": "plasma frequency and Fermi velocity", "method": {"name": "r²SCAN", "program": "The DFT code and BoltzTraP2 26.3.1", "known_error": "In our tests on 28 metals, its plasma frequencies missed the measured ones by 13% in the median and were mostly too high, most of all in the magnets Fe and FeSn, at 1.7 and 2.6 times the measured."}, "notes": ["The remaining notes are on the crystal's structure and ground state.", "The ground state's two gaps alone don't show whether spin–orbit coupling has inverted the bands."], "caution": "Some of these results are doubtful; see the notes after them.", "structure": {"cell": {"a": 3.956, "b": 12.41, "c": 7.466}, "sites": [["Ac", "4c", 0, 0.272, 0.25], ["Zr", "4a", 0, 0, 0], ["As", "4c", 0, 0.5407, 0.25], ["O", "8f", 0, 0.1613, 0.552]], "relaxed_in": "r²SCAN", "starting_structure": "a calculated one from the Alexandria database"}, "values": {"plasma_frequency_eV": null, "rms_fermi_velocity_1e5_m_per_s": null, "resistivity_times_mean_free_path_1e-16_ohm_m2": null}, "ground_state": {"method": "r²SCAN", "program": "dft", "energy_above_hull_meV_per_atom": 28, "magnetic_order": "none"}, "notes_on_the_results": {"notes": ["The sums over the Fermi surface are at 300 K, without spin–orbit coupling. The plasma frequency is Drude's, unscreened. All electrons are taken to have one mean free path λ, which isn't calculated. Correlations that make electrons heavier are left out. The figures below failed a check, so they are only a guide, and aren't given as values.", "The plasma frequency is 0.60 eV along c, 0.51 along a and 0.04 along b, with a root mean square of 0.46. The root-mean-square velocity is 4.97 × 10⁵ m/s. On their own k-mesh, these sums have 0.006 states per eV and atom at the Fermi level.", "The resistivity times λ is 766 × 10⁻¹⁶ Ω m² along c, 928 along a and 75000 along b, with a harmonic mean of 1300. A product of over 999 isn't given as a value, since it is only rough, and the k-mesh's noise can make it far too low.", "With under 0.02 states per eV and atom at the Fermi level the sums are unsure, since the k-meshes may miss or misjudge such small pockets of carriers.", "These figures aren't settled: between the two densest k-meshes that were used, the lowest, the middle and the highest plasma frequency differ by 0.01, 0.18 and 0.18 eV, and their root mean square by 32%.", "A plasma frequency under 0.2 eV may be mostly the k-mesh's noise.", "These figures fail our check of the slopes at some points, where the interpolated ones are about 9% too shallow.", "The remaining notes are on the crystal's structure and ground state.", "The ground state's bands, in r²SCAN, touch or overlap only slightly, and that functional can close a real gap."]}, "run_times": {"this_property": ["r²SCAN single point with band energies (10 atoms, 144 k-points, bands at 83 k-points): 41 s on 4 vCPUs (Intel Xeon).", "r²SCAN single point with band energies, 16 runs (10 atoms, 144 k-points): from 10 s (bands at 204 k-points) to 2.2 min (bands at 1,735 k-points) on 16 vCPUs, summing to 19 min.", "BoltzTraP2, band interpolation and Boltzmann transport, 4 runs (10 atoms, 3 bands): from 3 s (83 irreducible k-points) to 10 s (1,326 irreducible k-points) on 4 vCPUs (AMD EPYC), summing to 20 s.", "BoltzTraP2, band interpolation and Boltzmann transport, 2 runs (10 atoms, 3 bands): 41 s (3,678 irreducible k-points) and 6.9 min (10,413 irreducible k-points) on 32 vCPUs (AMD EPYC).", "Together these used 9.1 vCPU-hours."]}}